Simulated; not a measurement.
{"formula": "Li2PbSnCl6", "space_group": "R3", "property": "refractive index and optical absorption", "method": {"name": "r²SCAN+rVV10 by independent particles, moved to HSE06's gap, without excitons, local fields, phonons or spin–orbit coupling", "program": "dft", "known_error": "In our tests on 54 crystals with direct gaps over 1.2 eV, it missed the refractive index measured below the gap by 3% on average, while Abbe numbers were about a quarter too high, and absorption near the edge was often only half the measured."}, "notes": ["If p, d or f levels of Pb form a band edge, spin–orbit coupling mixes them, which can brighten a weak or forbidden transition, though not one that parity forbids.", "The onsets share the error of HSE06's gap. In our tests on 56 compounds of Tl, Pb or Bi, HSE06 without spin–orbit coupling missed the measured gap by 0.5 eV on average, and was usually too wide.", "If this is a halide perovskite, its gap with the coupling is far too narrow: in our tests by 0.5 eV with germanium, and in static cubic cells by 1.1 to 2.1 with tin and 1.5 with lead.", "Coordinates of k are in the reciprocal axes of the conventional cell.", "The remaining notes are on the crystal's structure and ground state.", "Without spin–orbit coupling, the gap in r²SCAN+rVV10 of a halide of Tl or Pb is typically about 10% too narrow.", "With spin–orbit coupling a gap in r²SCAN+rVV10 is usually too narrow, so it needn't be nearer the real one than the gap without."], "caution": "Some of these results are doubtful; see the notes after them.", "values": {"refractive_index_at_long_wavelengths": 2.0, "electronic_permittivity": 4.0, "refractive_index_at_589_nm": 2.06, "refractive_index_at_589_nm_by_polarisation": {"across c": 2.07, "along c": 2.05}, "birefringence_at_long_wavelengths": 0.024, "birefringence_at_589_nm": 0.029, "abbe_number": 21, "onset_of_direct_absorption_at_1_per_μm_eV": 4.53, "onset_above_band_gap_eV": 0.12, "onset_of_direct_absorption_at_10_per_μm_eV": 4.57, "direct_absorption_at_589_nm_per_μm": 0, "efficiency_of_an_ideal_solar_cell_0.5_μm_thick_by_direct_absorption_percent": 0.0}, "structure": {"cell": {"a": 6.884, "c": 17.354}, "sites": [["Li", "3a", 0, 0, 0], ["Li", "3a", 0, 0, 0.4933], ["Pb", "3a", 0, 0, 0.2042], ["Sn", "3a", 0, 0, 0.699], ["Cl", "9b", 0.0088, 0.4168, 0.7581], ["Cl", "9b", 0.0132, 0.5929, 0.2601]], "relaxed_in": "r²SCAN+rVV10", "starting_structure": "a calculated one from the Alexandria database"}, "ground_state": {"method": "r²SCAN+rVV10", "program": "dft", "energy_above_hull_meV_per_atom": 31, "magnetic_order": "none"}, "notes_on_the_results": {"notes": ["Every transition is moved up by 0.59 eV, which makes the least direct gap 4.53 eV, as in HSE06. The band gap in HSE06 is 4.41 eV, and without phonons nothing is absorbed between the two.", "The transition across r²SCAN+rVV10's least direct gap, at the zone-boundary point k = (0, 0, 1.5), is weak: its Kane energy 2|p|²/m is 0.16 eV, as a mean over polarisations (0.00 across c and 0.48 along c). The first transition at that point whose mean Kane energy is 1 eV or more lies 0.15 eV higher. But absorption is strong just above that gap, so the transition across the least direct gap doesn't describe the edge.", "Up to 12 eV, the mean ε₂, smoothed by 0.1 eV, has peaks of 3.1 at 4.8 eV and 6.8 at 6.2 eV.", "Spin–orbit coupling, which is left out, narrows the least direct gap by 0.55 eV, and may move the onsets by as much."]}, "run_times": {"this_property": ["HSE06 single point with band energies (10 atoms, 3×3×3 k-mesh, bands at 4 k-points): 10 s on 16 vCPUs (AMD EPYC).", "r²SCAN+rVV10 single point with independent-particle optics (10 atoms, 4×4×4 k-mesh, 83 bands, k·p interpolation between the k-points): 20 s on 4 vCPUs (AMD EPYC).", "r²SCAN+rVV10 single point with independent-particle optics (10 atoms, 4×4×4 k-mesh, 1 k-point for the optics, 23 empty bands): 30 s on 4 vCPUs (Intel Xeon).", "Together these used 6.0 vCPU-minutes."]}}